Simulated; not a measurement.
{"formula": "EuNpN3", "space_group": "Imma", "property": "orbital make-up of the electronic states", "method": {"name": "r²SCAN, with Löwdin's projections of the states", "program": "our DFT code", "known_error": "In our tests on 61 crystals, our DFT code and VASP agreed within 0.05 eV on a centre and 1 point on a share nine times in ten, but another choice of orbitals often changes a share by 10 to 60% of itself, and typically moves a centre by 0.1 eV, or by 0.3 for an early metal's d and 0.7 for a metal's p."}, "notes": ["Our DFT code projects the states on free atoms' orbitals, made orthogonal by Löwdin's method, and our own script averages over energy, so counts and shares are approximate.", "A shell's centre is the mean energy of the middle 80% of its filled states, over all its element's atoms, and its marks are the means around their 10% and 90% points. Its count includes its share of the bonds, so a formally empty shell has one too.", "What a shell has below the lowest energy that is counted, as in the 2s bands of N, O and F, is left out, so its count can be short.", "Energies are from the Fermi level, and states are counted down to −12 eV. A shell may have gaps between its marks, so its centre is a mean and needn't be a level. Weight in a distant band can pull a mark far out, and the centre too.", "In reality the 5f states of Np are much changed by spin–orbit coupling and by correlation, which are left out, so their figures are only a rough guide.", "Densities of states are of both spins, and are converged to about 5%, except beside narrow peaks and in dips. Those at the Fermi level are averaged over about 0.1 eV, so beside a steep edge they take in its tail.", "The rest of the states lies in shells that aren't named, such as most elements' outer s, or in no orbital, as between the atoms. Most metals' empty p shells aren't projected on, so their neighbours' counts and shares take in part of that weight.", "The d shells of Eu and Np are wide enough to take in part of the neighbours' states, so their weight in the filled states and at the Fermi level can be too high.", "These states are calculated without spin–orbit coupling, which would split Eu 4f.", "The remaining notes are on the crystal's structure and ground state.", "r²SCAN can make the volume of a compound of divalent Eu 5% too small. It also binds trivalent Eu too weakly, by about 0.6 eV for each Eu atom beyond its usual error, in our test against measurement.", "A partly filled 5f shell has several states in r²SCAN, and a calculation can end in one that is up to 0.1 eV per atom above the lowest, with another gap and another ranking of the magnetic orders. In our tests, r²SCAN's volumes for metals with moments on uranium, plutonium or americium ran from 6% too small to 15% too large.", "The ground state's moments on neptunium are the spins alone, without the orbital moments that spin–orbit coupling brings. The real moments on neptunium, and their order, may be quite different, and in many such metals they vanish.", "r²SCAN can give a metal moments that are too large, or that the real one lacks, and can choose the wrong order."], "caution": "The crystal's structure or ground state is in some doubt; see the notes after the results.", "structure": {"cell": {"a": 5.835, "b": 8.314, "c": 5.887}, "sites": [["Eu", "4e", 0, 0.25, 0.4861], ["Np", "4a", 0, 0, 0], ["N", "4e", 0, 0.25, 0.9011], ["N", "8g", 0.25, 0.0555, 0.25]], "relaxed_in": "r²SCAN", "starting_structure": "a calculated one, made by putting other elements into a structure from the Materials Project or the Crystallography Open Database and relaxing it with the learned potential PET-OMat"}, "values": {"filled_shells": {"Eu 5d": {"electrons_per_atom": 1.2, "centre_eV": -2.56, "lower_mark_eV": -7.3, "upper_mark_eV": -0.8}, "Eu 4f": {"electrons_per_atom": 6.5, "centre_eV": -0.56, "lower_mark_eV": -1.2, "upper_mark_eV": -0.2}, "Np 6d": {"electrons_per_atom": 1.9, "centre_eV": -3.38, "lower_mark_eV": -6.0, "upper_mark_eV": -1.7}, "Np 5f": {"electrons_per_atom": 3.8, "centre_eV": -1.42, "lower_mark_eV": -3.1, "upper_mark_eV": -0.1}, "N 2p": {"electrons_per_atom": 3.7, "centre_eV": -2.32, "lower_mark_eV": -3.9, "upper_mark_eV": -0.7}}, "states_at_the_fermi_level_per_eV_per_atom": 1.16, "mean_states_per_eV_per_atom_in_ranges_from_the_fermi_level": {"−1.5 to 0 eV": 1.58, "−0.3 to 0 eV": 1.85, "0 to 0.3 eV": 0.66, "0 to 1.5 eV": 0.23}, "shares_at_the_fermi_level_percent": {"Eu 4f": 47, "Np 5f": 34, "N 2p": 14, "Eu 5d": 1, "Np 6d": 1, "the rest": 2}, "states_at_the_fermi_level_per_eV_per_atom_of_its_element": {"Eu 5d": 0.085, "Eu 4f": 2.75, "Np 6d": 0.055, "Np 5f": 1.99, "N 2p": 0.27}}, "ground_state": {"method": "r²SCAN", "program": "our DFT code", "energy_above_hull_meV_per_atom": 67, "magnetic_order": "ferromagnetic"}, "notes_on_the_results": {"notes": ["Within 1.5 eV of the Fermi level the density of states, per eV and atom and averaged over about 0.1 eV, is highest (2.59) at −0.45 eV. It stays above half of that from −0.62 to −0.03 eV. Unaveraged, it is under 0.002, as in a gap or a very light band, from about +0.38 to +0.93 eV.", "The remaining notes are on the crystal's structure and ground state.", "Its Eu has a moment of about 6 μB, which marks it as trivalent, or nearly so. The real trivalent ion has no moment in its ground state, since its orbital moment, which is left out here, cancels its spin. r²SCAN also puts its one empty majority-spin 4f level at or just above the Fermi level, which closes any real gap or makes it far too narrow.", "r²SCAN puts europium's filled 4f states too high, which often closes a gap, and then makes its magnetic order unreliable. In that functional the crystal's electrons nearly fill whole bands, so the real one may well be a semiconductor. DFT can miss strong correlation in the 5f bands of neptunium, so the real states at the Fermi level may be quite different."]}, "run_times": {"this_property": ["Our DFT code, r²SCAN single point with density of states (10 atoms, 8×8×8 k-mesh, 14×14×14 k-mesh for the density of states, spin-polarised): 2.9 min on 16 vCPUs (Intel Xeon)."]}}